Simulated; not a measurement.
{"formula": "CaLaPd5Ge2", "space_group": "P4/mmm", "property": "relaxed structure and formation energy", "method": {"name": "r²SCAN", "program": "dft", "known_error": "On alloys and other crystals with few anions or none in our tests, it missed measured formation enthalpies by 0.05 eV per atom and volumes by 1.5% on average. Its competing phases and elements may have used any of our builds. Put on one zero, their energies agreed within 0.13 meV per atom in nine of ten, but about one magnetic run in fifty ended in another state."}, "notes": ["A learned potential took the relaxation's first steps, and DFT finished it. No distortion of lower symmetry was looked for, except any that an order of spins or orbitals brings, so the crystal may be unstable against one.", "The hull is built from a list of measured and predicted phases of these elements, in the same method. Most of those were relaxed by a learned potential and then loosely by DFT, which in a few left the potential's cell as it was.", "In our tests the cohesive energies of 22 transition metals missed by 0.4 eV per atom on average, and a compound carries its elements' errors in proportion.", "The states at the Fermi level are averaged over about 0.1 eV.", "A label such as Pd1 counts that element's sites, in the structure's order.", "Our list of phases has no other structure of this formula, so none was compared."], "values": {"formation_energy_eV_per_atom": -0.782, "energy_above_hull_meV_per_atom": 40, "cohesive_energy_eV_per_atom": 4.59, "band_gap_eV": 0.0, "states_at_fermi_level_per_eV_per_atom": 0.4, "unenhanced_sommerfeld_coefficient_mJ_per_K2_per_mol_of_atoms": 0.94, "density_g_per_cm3": 8.46, "volume_Å3_per_atom": 18.68, "magnetic_order": "none", "dimensions_of_bonding": 3, "is_polar": false, "nearest_neighbours_Å": {"Pd–Ge": 2.47, "La–Pd": 3.0, "Pd–Pd": 3.0, "Ca–Pd": 3.27}, "neighbours": {"Ca": "8 Pd at 3.27 Å and 8 Ge at 3.28 Å", "La": "12 Pd (8 at 3.00 and 4 at 3.03 Å) [cuboctahedron]", "Pd1": "8 Pd at 3.00 Å, 4 La at 3.03 Å and 2 Ge at 3.32 Å", "Pd2": "2 Ge at 2.47 Å (121° apart), 2 La at 3.00 Å, 6 Pd (2 at 3.00 and 4 at 3.03 Å) and 2 Ca at 3.27 Å", "Ge": "5 Pd (4 at 2.47 and 1 at 3.32 Å), 1 Ge at 2.50 Å and 4 Ca at 3.28 Å"}, "lowest_mixture_of_other_formulas": [{"formula": "CaPd2Ge", "space_group": "Pnma", "share_of_atoms": 0.444, "formation_energy_eV_per_atom": -0.793, "structure_is_from": "Alexandria"}, {"formula": "LaPd3Ge2", "space_group": "C2/m", "share_of_atoms": 0.286, "formation_energy_eV_per_atom": -0.835, "structure_is_from": "Alexandria"}, {"formula": "La4Pd12Ge", "space_group": "Im-3m", "share_of_atoms": 0.27, "formation_energy_eV_per_atom": -0.857, "structure_is_by_analogy": true}], "energy_above_that_mixture_meV_per_atom": 40}, "structure": {"cell": {"a": 4.291, "c": 9.135}, "sites": [["Ca", "1a", 0, 0, 0], ["La", "1b", 0, 0, 0.5], ["Pd", "1d", 0.5, 0.5, 0.5], ["Pd", "4i", 0, 0.5, 0.2707], ["Ge", "2h", 0.5, 0.5, 0.137]], "relaxed_in": "r²SCAN", "before_relaxation": {"source": "a calculated one from the Alexandria database", "space_group": "P4/mmm", "cell": {"a": 4.338, "c": 9.135}, "sites": [["Ca", "1a", 0, 0, 0], ["La", "1b", 0, 0, 0.5], ["Pd", "1d", 0.5, 0.5, 0.5], ["Pd", "4i", 0, 0.5, 0.2707], ["Ge", "2h", 0.5, 0.5, 0.1379]]}}, "notes_on_the_results": {"notes": ["The formation energy is relative to fcc Ca, double hcp La, fcc Pd (ferromagnetic in r²SCAN, unlike the real metal; the moments lower that metal by about 10 meV per Pd atom) and diamond Ge.", "No lower state came from starting with parallel spins."]}, "run_times": {"relaxation_and_ground_state": ["The learned potential PET-MAD, first guess at the structure, which DFT may not use (9 atoms): 13 s on 4 vCPUs (AMD EPYC).", "r²SCAN single point, 5 runs (9 atoms): from 6 s (192 k-points, light settings) to 12 s (512 k-points) on 4 vCPUs (AMD EPYC), summing to 48 s.", "r²SCAN relaxation (9 atoms, 216 k-points, 5 steps): 13 s on 4 vCPUs (AMD EPYC).", "r²SCAN relaxation (9 atoms, 512 k-points, 4 steps): 11 s on 16 vCPUs (AMD EPYC).", "r²SCAN single point with band energies (9 atoms, 294 k-points, bands at 144 k-points): 10 s on 16 vCPUs (AMD EPYC).", "Together these used 11 vCPU-minutes."]}}